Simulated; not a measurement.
{"material": "OsB₂ on 6H-SiC(0001)", "family": "contacts to silicon carbide", "design": {"semiconductor": "6H-SiC", "face": "(0001)", "contact": "OsB2"}, "name": "OsB₂ on 6H-SiC(0001)", "semiconductor": "6H-SiC", "semiconductor_face": "(0001)", "contact": "OsB2", "contact_structure": "relaxed from COD 1510804", "contact_space_group": "Pmmn", "spin": "none, so any magnetic order is left out", "terminating_element": null, "segregated_element": null, "method": "Periodic cells of alternating semiconductor and contact, each with two interfaces and its own orientation of the contact, which takes the strain. The learned potential PET-MAD chose each cell's endings and arrangement. Our DFT code then relaxed all but the semiconductor's middle in r²SCAN (PAW, 480 eV). A barrier joins r²SCAN's Fermi level to the bulk's HSE06 band edges through the electrostatic potential in that middle, with spin–orbit coupling in the valence edge. It is the named face's, and the interface energy is the mean of that face's and the opposite one's. The interface energy is against the bulk semiconductor and the strained contact, whose strain energy is the learned potential's, at the chemical potentials given, which are in the middle of any range that is left free, and against the pure element for any added atoms. That with no reservoir has each cell at the potentials that favour it least, of those that the two crystals allow. A relaxation has settled once its forces are under 0.12 eV/Å and the next step promises under 0.03 eV, or once they are under 0.35 eV/Å and two steps have gained under 0.03 eV.", "check_against_measurements": {"summary": "This method failed its comparison with measurements on such contacts. Against 8 published barriers of cleanly laid or reacted contacts on bare 6H-SiC, it was 0.39 eV off (root mean square), and 0.18 eV too high on average. Seven more, on oxygen-covered 3C-SiC, were 0.71 eV too low. Over all 15, the difference between two contacts was 0.51 eV off, which is worse than the 0.41 eV of predicting none, and had the right sign in only 12 of 23 pairs that differ by 0.2 eV or more. Most compounds, and interface energies, are unchecked. The calculated gaps are 0.11 to 0.14 eV under the measured ones in Hara's thesis (Kyoto University). So these values are this method's, and aren't known to be a real contact's.", "properties": {}}, "notes": ["with one cell, the barrier is that of the arrangement found, and another search could give a different one", "on this polar face the barrier is rough, as the potential's slope in the semiconductor's middle is followed in a straight line to the face", "every interface is clean and at 0 K; the search lets the outer 3 to 4 Å of each crystal mix, which for a reactive metal can take up most or all of the contact, as that may be only 11 Å thick", "the search is short and can miss the lowest arrangement, and the barriers have no image lowering or band bending", "the k-mesh is shifted to leave out the zone's centre, so states at a band's very edge aren't sampled; a negative barrier means that the Fermi level lies in the band, and its size is rough", "VASP supplied the band edges' small steps from the k-mesh to the true extrema, and the spin–orbit shift", "the search could add or remove outer atoms, so the element that meets the contact needn't be the one that usually ends this face"], "electron_barrier_eV": 1.64, "hole_barrier_eV": 1.27, "hse06_band_gap_eV": 2.91, "interface_energy_J_per_m2": 1.77, "interface_energy_with_no_reservoir_J_per_m2": 2.25, "values_are": "means over the cells", "cells_without_a_result": 0, "barrier_standard_error_eV": 0.27, "barrier_standard_error_is": "from the 0.27 eV by which such a contact's cells usually scatter", "chemical_potentials_against_the_elements_eV": {"Si": -0.36, "C": -0.36, "Os": -0.35, "B": -0.17}, "cells": [{"contact_face": "(110)", "contact_strains_percent": [0.7, -3.0], "area_angstrom2": 65.6, "formula": "C72B66Os36Si80", "electron_barrier_eV": 1.64, "hole_barrier_eV": 1.27, "interface_energy_J_per_m2": 1.77, "rough_electron_barrier_at_the_opposite_face_eV": 1.14, "k_mesh": [6, 2, 1], "largest_force_eV_per_angstrom": 0.216, "relaxation_settled": true, "thickest_mixed_layer_angstrom": 0.0, "contact_atoms": 102, "contact_atoms_over_3.6_angstrom_from_the_semiconductors": 68, "structure_from_the_learned_potential": {"lattice_angstrom": [[0.0, 5.329, 0.0], [-12.307, 0.0, 0.0], [1.25, 1.532, 39.1]], "species": ["B", "B", "B", "B", "B", "B", "Os", "Os", "Os", "Os", "Os", "Os", "B", "B", "B", "B", "B", "B", "B", "B", "B", "B", "B", "B", "Os", "Os", "Os", "Os", "Os", "Os", "Si", "Si", "Si", "Si", "Si", "Si", "Si", "Si", "C", "C", "C", "C", "C", "C", "C", "C", "Si", "Si", "Si", "Si", "Si", "Si", "Si", "Si", "C", "C", "C", "C", "C", "C", "C", "C", "Si", "Si", "Si", "Si", "Si", "Si", "Si", "Si", "C", "C", "C", "C", "C", "C", "C", "C", "Si", "Si", "Si", "Si", "Si", "Si", "Si", "Si", "C", "C", "C", "C", "C", "C", "C", "C", "Si", "Si", "Si", "Si", "Si", "Si", "Si", "Si", "C", "C", "C", "C", "C", "C", "C", "C", "Si", "Si", "Si", "Si", "Si", "Si", "Si", "Si", "C", "C", "C", "C", "C", "C", "C", "C", "Si", "Si", "Si", "Si", "Si", "Si", "Si", "Si", "C", "C", "C", "C", "C", "C", "C", "C", "Si", "Si", "Si", "Si", "Si", "Si", "Si", "Si", "C", "C", "C", "C", "C", "C", "C", "C", "Si", "Si", "Si", "Si", "Si", "Si", "Si", "Si", "C", "C", "C", "C", "C", "C", "C", "C", "Si", "Si", "Si", "Si", "Si", "Si", "Si", "Si", "B", "B", "B", "B", "B", "B", "Os", "Os", "Os", "Os", "Os", "Os", "B", "B", "B", "B", "B", "B", "B", "B", "B", "B", "B", "B", "Os", "Os", "Os", "Os", "Os", "Os", "B", "B", "B", "B", "B", "B", "B", "B", "B", "B", "B", "B", "Os", "Os", "Os", "Os", "Os", "Os", "B", "B", "B", "B", "B", "B", "B", "B", "B", "B", "B", "B", "Os", "Os", "Os", "Os", "Os", "Os", "B", "B", "B", "B", "B", "B"], "cartesian_positions_angstrom": [[-7.485, 1.201, -16.757], [-6.362, 3.869, -16.755], [-3.379, 1.222, -16.73], [-10.468, 3.889, -16.731], [-11.575, 1.233, -16.713], [-2.271, 3.9, -16.709], [-5.499, 0.452, -16.257], [-8.348, 3.113, -16.26], [-4.248, 3.102, -16.218], [-9.6, 0.44, -16.216], [-1.392, 0.496, -16.204], [-0.148, 3.158, -16.209], [-7.467, 5.04, -15.746], [-6.381, 2.378, -15.748], [-3.388, 5.067, -15.698], [-10.46, 2.404, -15.701], [-2.266, 2.418, -15.659], [-11.583, 5.08, -15.657], [-11.515, 2.831, -14.278], [-2.334, 0.17, -14.274], [-7.453, 2.67, -14.276], [-6.397, 0.006, -14.272], [-3.403, 2.675, -14.215], [-10.445, 0.012, -14.217], [-4.385, 4.581, -13.841], [-9.466, 1.916, -13.846], [-8.382, 4.577, -13.811], [-5.47, 1.909, -13.812], [-0.296, 4.806, -13.708], [-1.247, 2.14, -13.71], [-6.298, 3.732, -12.509], [-7.548, 1.066, -12.51], [-2.655, 3.705, -12.41], [-11.191, 1.032, -12.412], [-4.176, 0.869, -12.135], [-9.672, 3.533, -12.134], [-12.051, 3.353, -12.002], [-1.796, 0.69, -11.999], [-6.177, 3.598, -10.54], [-7.668, 0.933, -10.541], [-3.022, 3.532, -10.46], [-10.824, 0.866, -10.461], [-4.586, 0.895, -10.332], [-9.259, 3.558, -10.332], [-0.026, 3.522, -10.203], [-1.513, 0.858, -10.201], [-7.693, 4.477, -9.858], [-6.153, 1.813, -9.858], [-4.606, 4.423, -9.848], [-9.24, 1.758, -9.848], [-3.058, 1.784, -9.703], [-10.788, 4.447, -9.704], [-1.546, 4.407, -9.654], [-12.299, 1.742, -9.654], [-7.688, 4.461, -7.944], [-6.159, 1.796, -7.944], [-4.613, 4.429, -7.93], [-9.232, 1.764, -7.93], [-3.078, 1.787, -7.833], [-10.768, 4.451, -7.833], [-1.55, 4.422, -7.796], [-12.295, 1.757, -7.796], [-6.152, 0.011, -7.294], [-7.694, 2.676, -7.294], [-4.63, 2.671, -7.251], [-9.217, 0.006, -7.25], [-3.095, 5.324, -7.225], [-10.751, 2.659, -7.225], [-1.538, 2.651, -7.18], [-12.308, 5.315, -7.18], [-9.223, 0.004, -5.355], [-10.758, 2.662, -5.338], [-6.154, 5.335, -5.381], [-7.694, 2.67, -5.381], [-3.089, 5.326, -5.338], [-4.624, 2.668, -5.355], [-0.0, -0.01, -5.31], [-1.54, 2.655, -5.31], [-10.758, 4.439, -4.713], [0.006, 1.773, -4.706], [-7.687, 4.442, -4.732], [-9.22, 1.778, -4.722], [-4.626, 4.442, -4.722], [-6.16, 1.778, -4.732], [-1.546, 4.437, -4.706], [-3.088, 1.775, -4.713], [-10.768, 4.441, -2.831], [0.0, 1.776, -2.831], [-7.692, 4.441, -2.831], [-9.23, 1.776, -2.831], [-4.615, 4.441, -2.831], [-6.153, 1.776, -2.831], [-1.538, 4.441, -2.831], [-3.077, 1.776, -2.831], [0.0, 3.553, -2.204], [-1.538, 0.888, -2.204], [-9.23, 3.553, -2.204], [-10.768, 0.888, -2.204], [-6.153, 3.553, -2.204], [-7.692, 0.888, -2.204], [-3.077, 3.553, -2.204], [-4.615, 0.888, -2.204], [0.0, 3.553, -0.317], [-1.538, 0.888, -0.317], [-9.23, 3.553, -0.317], [-10.768, 0.888, -0.317], [-6.153, 3.553, -0.317], [-7.692, 0.888, -0.317], [-3.077, 3.553, -0.317], [-4.615, 0.888, -0.317], [-9.23, 0.0, 0.314], [-10.768, 2.664, 0.314], [-6.153, 5.329, 0.314], [-7.692, 2.664, 0.314], [-3.077, 5.329, 0.314], [-4.615, 2.664, 0.314], [0.0, 0.0, 0.314], [-1.538, 2.664, 0.314], [-9.23, 0.0, 2.206], [-10.768, 2.664, 2.206], [-6.153, 5.329, 2.206], [-7.692, 2.664, 2.206], [-3.077, 5.329, 2.206], [-4.615, 2.664, 2.206], [0.0, 0.0, 2.206], [-1.538, 2.664, 2.206], [0.0, 3.553, 2.831], [-1.538, 0.888, 2.831], [-9.23, 3.553, 2.831], [-10.768, 0.888, 2.831], [-6.153, 3.553, 2.831], [-7.692, 0.888, 2.831], [-3.077, 3.553, 2.831], [-4.615, 0.888, 2.831], [-0.0, 3.552, 4.722], [-1.538, 0.888, 4.722], [-9.23, 3.547, 4.719], [-10.772, 0.883, 4.723], [-6.153, 3.559, 4.714], [-7.692, 0.891, 4.715], [-3.078, 3.555, 4.718], [-4.613, 0.894, 4.716], [-10.765, 4.433, 5.355], [-0.002, 1.778, 5.356], [-7.695, 4.444, 5.343], [-9.234, 1.768, 5.353], [-4.614, 4.448, 5.346], [-6.152, 1.783, 5.341], [-1.54, 4.438, 5.355], [-3.074, 1.78, 5.353], [-6.151, 1.794, 7.218], [-7.697, 4.446, 7.222], [-4.615, 4.461, 7.228], [-3.074, 1.788, 7.241], [-0.004, 1.778, 7.244], [-1.542, 4.439, 7.243], [-9.236, 1.756, 7.242], [-10.761, 4.421, 7.244], [-7.701, 2.67, 7.841], [-12.298, 5.323, 7.856], [-6.163, 0.018, 7.848], [-4.612, 2.688, 7.86], [-3.076, 0.015, 7.879], [-10.766, 2.642, 7.892], [-1.54, 2.666, 7.901], [-9.231, 5.307, 7.898], [-12.282, 5.314, 9.71], [-7.708, 2.671, 9.703], [-6.177, 0.048, 9.718], [-4.621, 2.721, 9.746], [-3.076, 0.029, 9.779], [-10.762, 2.606, 9.799], [-1.544, 2.671, 9.827], [-9.227, 5.272, 9.826], [-6.168, 1.833, 10.347], [-4.649, 4.505, 10.384], [-1.515, 4.478, 10.404], [-9.171, 1.727, 10.418], [-3.132, 1.798, 10.435], [-10.806, 4.378, 10.44], [-7.635, 4.406, 10.437], [-0.011, 1.718, 10.452], [-6.206, 2.119, 12.314], [-1.076, 4.802, 12.366], [-5.045, 4.774, 12.356], [-2.162, 2.155, 12.575], [-10.332, 2.2, 12.573], [-9.203, 4.862, 12.629], [-0.11, 1.427, 12.924], [-11.198, 4.095, 12.927], [-7.17, 4.078, 12.919], [-8.371, 1.415, 12.949], [-4.14, 1.372, 13.017], [-3.028, 4.015, 13.092], [-6.184, 0.622, 13.334], [-5.155, 3.272, 13.365], [-1.003, 3.326, 13.401], [-10.355, 0.671, 13.43], [-2.072, 0.6, 13.432], [-9.223, 3.324, 13.439], [-6.224, 3.628, 14.89], [-5.111, 0.957, 14.895], [-9.203, 0.99, 14.928], [-1.004, 0.98, 14.941], [-10.333, 3.654, 14.939], [-2.126, 3.634, 14.95], [-7.084, 0.227, 15.374], [-4.258, 2.886, 15.396], [-0.138, 2.905, 15.426], [-8.344, 2.915, 15.427], [-11.192, 0.245, 15.436], [-2.979, 0.243, 15.439], [-6.229, 2.135, 15.902], [-10.324, 2.152, 15.927], [-2.125, 2.147, 15.933], [-5.108, 4.8, 15.9], [-9.205, 4.82, 15.92], [-1.0, 4.813, 15.94], [-6.24, 5.112, 17.368], [-10.337, 5.128, 17.399], [-2.129, 5.123, 17.407], [-5.105, 2.449, 17.382], [-9.203, 2.464, 17.396], [-0.996, 2.463, 17.405], [-7.088, 1.696, 17.872], [-11.186, 1.714, 17.911], [-2.983, 1.713, 17.908], [-4.251, 4.364, 17.872], [-8.353, 4.38, 17.908], [-0.146, 4.377, 17.918], [-6.235, 3.616, 18.388], [-10.335, 3.629, 18.417], [-2.133, 3.626, 18.418], [-5.104, 0.95, 18.391], [-9.204, 0.964, 18.414], [-0.998, 0.965, 18.422], [-6.238, 1.26, 19.859], [-10.338, 1.278, 19.888], [-2.133, 1.273, 19.889], [-5.104, 3.928, 19.861], [-9.208, 3.94, 19.887], [-1.004, 3.944, 19.895], [-7.092, 3.176, 20.364], [-11.19, 3.194, 20.402], [-2.988, 3.188, 20.397], [-4.25, 0.513, 20.368], [-8.354, 0.525, 20.397], [-0.15, 0.533, 20.409], [-6.233, 5.092, 20.871], [-10.341, 5.112, 20.907], [-2.133, 5.105, 20.91], [-5.11, 2.428, 20.872], [-9.21, 2.44, 20.909], [-1.001, 2.448, 20.91]]}, "structure_relaxed_in_r2scan": {"lattice_angstrom": [[0.0, 5.329, 0.0], [-12.307, 0.0, 0.0], [1.058, 1.462, 39.063]], "species": ["B", "B", "B", "B", "B", "B", "Os", "Os", "Os", "Os", "Os", "Os", "B", "B", "B", "B", "B", "B", "B", "B", "B", "B", "B", "B", "Os", "Os", "Os", "Os", "Os", "Os", "Si", "Si", "Si", "Si", "Si", "Si", "Si", "Si", "C", "C", "C", "C", "C", "C", "C", "C", "Si", "Si", "Si", "Si", "Si", "Si", "Si", "Si", "C", "C", "C", "C", "C", "C", "C", "C", "Si", "Si", "Si", "Si", "Si", "Si", "Si", "Si", "C", "C", "C", "C", "C", "C", "C", "C", "Si", "Si", "Si", "Si", "Si", "Si", "Si", "Si", "C", "C", "C", "C", "C", "C", "C", "C", "Si", "Si", "Si", "Si", "Si", "Si", "Si", "Si", "C", "C", "C", "C", "C", "C", "C", "C", "Si", "Si", "Si", "Si", "Si", "Si", "Si", "Si", "C", "C", "C", "C", "C", "C", "C", "C", "Si", "Si", "Si", "Si", "Si", "Si", "Si", "Si", "C", "C", "C", "C", "C", "C", "C", "C", "Si", "Si", "Si", "Si", "Si", "Si", "Si", "Si", "C", "C", "C", "C", "C", "C", "C", "C", "Si", "Si", "Si", "Si", "Si", "Si", "Si", "Si", "C", "C", "C", "C", "C", "C", "C", "C", "Si", "Si", "Si", "Si", "Si", "Si", "Si", "Si", "B", "B", "B", "B", "B", "B", "Os", "Os", "Os", "Os", "Os", "Os", "B", "B", "B", "B", "B", "B", "B", "B", "B", "B", "B", "B", "Os", "Os", "Os", "Os", "Os", "Os", "B", "B", "B", "B", "B", "B", "B", "B", "B", "B", "B", "B", "Os", "Os", "Os", "Os", "Os", "Os", "B", "B", "B", "B", "B", "B", "B", "B", "B", "B", "B", "B", "Os", "Os", "Os", "Os", "Os", "Os", "B", "B", "B", "B", "B", "B"], "cartesian_positions_angstrom": [[-7.48, 1.21, -16.722], [-6.364, 3.874, -16.723], [-3.367, 1.21, -16.731], [-10.475, 3.876, -16.732], [-11.574, 1.218, -16.712], [-2.272, 3.881, -16.712], [-5.501, 0.462, -16.244], [-8.342, 3.128, -16.24], [-4.228, 3.1, -16.242], [-9.617, 0.437, -16.247], [-1.378, 0.472, -16.246], [-0.161, 3.139, -16.253], [-7.471, 5.062, -15.721], [-6.372, 2.398, -15.722], [-3.372, 5.07, -15.71], [-10.473, 2.408, -15.713], [-2.267, 2.393, -15.668], [-11.576, 5.059, -15.668], [-11.549, 2.866, -14.302], [-2.295, 0.205, -14.298], [-7.443, 2.697, -14.2], [-6.398, 0.033, -14.2], [-3.397, 2.675, -14.19], [-10.445, 0.012, -14.192], [-4.389, 4.576, -13.867], [-9.453, 1.914, -13.87], [-8.389, 4.565, -13.787], [-5.45, 1.905, -13.789], [-0.285, 4.819, -13.711], [-1.249, 2.151, -13.71], [-6.28, 3.728, -12.498], [-7.566, 1.064, -12.499], [-2.656, 3.737, -12.399], [-11.185, 1.075, -12.4], [-4.141, 0.831, -12.125], [-9.704, 3.495, -12.125], [-12.047, 3.356, -12.009], [-1.8, 0.692, -12.008], [-6.174, 3.592, -10.538], [-7.679, 0.935, -10.54], [-3.032, 3.532, -10.454], [-10.819, 0.861, -10.454], [-4.585, 0.888, -10.333], [-9.256, 3.552, -10.333], [-0.036, 3.522, -10.208], [-1.5, 0.856, -10.207], [-7.692, 4.473, -9.861], [-6.154, 1.801, -9.861], [-4.612, 4.426, -9.834], [-9.242, 1.761, -9.833], [-3.053, 1.779, -9.707], [-10.789, 4.439, -9.704], [-1.552, 4.408, -9.652], [-12.293, 1.745, -9.652], [-7.682, 4.46, -7.943], [-6.158, 1.806, -7.943], [-4.618, 4.42, -7.92], [-9.235, 1.757, -7.919], [-3.071, 1.784, -7.836], [-10.768, 4.451, -7.833], [-1.554, 4.426, -7.797], [-12.295, 1.756, -7.796], [-6.151, 0.018, -7.297], [-7.698, 2.675, -7.293], [-4.623, 2.665, -7.247], [-9.214, 0.0, -7.249], [-3.098, 5.322, -7.224], [-10.754, 2.658, -7.226], [-1.536, 2.655, -7.185], [-12.308, 5.314, -7.184], [-9.222, 0.001, -5.353], [-10.758, 2.662, -5.338], [-6.153, 5.335, -5.383], [-7.694, 2.669, -5.38], [-3.089, 5.327, -5.337], [-4.622, 2.666, -5.35], [0.0, -0.008, -5.312], [-1.538, 2.657, -5.313], [-10.759, 4.438, -4.712], [0.006, 1.773, -4.705], [-7.685, 4.442, -4.731], [-9.222, 1.776, -4.722], [-4.626, 4.441, -4.722], [-6.159, 1.778, -4.731], [-1.544, 4.438, -4.705], [-3.084, 1.774, -4.712], [-10.768, 4.441, -2.831], [0.0, 1.776, -2.831], [-7.692, 4.441, -2.831], [-9.23, 1.776, -2.831], [-4.615, 4.441, -2.831], [-6.153, 1.776, -2.831], [-1.538, 4.441, -2.831], [-3.077, 1.776, -2.831], [0.0, 3.553, -2.204], [-1.538, 0.888, -2.204], [-9.23, 3.553, -2.204], [-10.768, 0.888, -2.204], [-6.153, 3.553, -2.204], [-7.692, 0.888, -2.204], [-3.077, 3.553, -2.204], [-4.615, 0.888, -2.204], [0.0, 3.553, -0.317], [-1.538, 0.888, -0.317], [-9.23, 3.553, -0.317], [-10.768, 0.888, -0.317], [-6.153, 3.553, -0.317], [-7.692, 0.888, -0.317], [-3.077, 3.553, -0.317], [-4.615, 0.888, -0.317], [-9.23, 0.0, 0.314], [-10.768, 2.664, 0.314], [-6.153, 5.329, 0.314], [-7.692, 2.664, 0.314], [-3.077, 5.329, 0.314], [-4.615, 2.664, 0.314], [0.0, 0.0, 0.314], [-1.538, 2.664, 0.314], [-9.23, 0.0, 2.206], [-10.768, 2.664, 2.206], [-6.153, 5.329, 2.206], [-7.692, 2.664, 2.206], [-3.077, 5.329, 2.206], [-4.615, 2.664, 2.206], [0.0, 0.0, 2.206], [-1.538, 2.664, 2.206], [0.0, 3.553, 2.831], [-1.538, 0.888, 2.831], [-9.23, 3.553, 2.831], [-10.768, 0.888, 2.831], [-6.153, 3.553, 2.831], [-7.692, 0.888, 2.831], [-3.077, 3.553, 2.831], [-4.615, 0.888, 2.831], [0.001, 3.555, 4.715], [-1.535, 0.892, 4.716], [-9.225, 3.548, 4.718], [-10.765, 0.883, 4.718], [-6.15, 3.556, 4.716], [-7.69, 0.888, 4.716], [-3.077, 3.556, 4.716], [-4.613, 0.894, 4.715], [-10.763, 4.432, 5.345], [0.005, 1.78, 5.341], [-7.688, 4.443, 5.345], [-9.23, 1.769, 5.349], [-4.613, 4.448, 5.347], [-6.149, 1.78, 5.345], [-1.54, 4.445, 5.343], [-3.073, 1.781, 5.346], [-6.148, 1.782, 7.228], [-7.69, 4.439, 7.23], [-4.614, 4.452, 7.235], [-3.067, 1.787, 7.234], [0.009, 1.777, 7.225], [-1.538, 4.446, 7.226], [-9.23, 1.749, 7.238], [-10.759, 4.416, 7.233], [-7.697, 2.66, 7.846], [-12.294, 5.326, 7.839], [-6.156, 0.008, 7.868], [-4.606, 2.678, 7.869], [-3.075, 0.015, 7.871], [-10.758, 2.638, 7.883], [-1.524, 2.673, 7.865], [-9.231, 5.299, 7.886], [-12.287, 5.324, 9.697], [-7.702, 2.652, 9.706], [-6.171, 0.021, 9.762], [-4.602, 2.698, 9.77], [-3.074, 0.035, 9.772], [-10.749, 2.611, 9.808], [-1.502, 2.688, 9.756], [-9.233, 5.265, 9.814], [-6.164, 1.814, 10.374], [-4.62, 4.482, 10.399], [-1.51, 4.48, 10.37], [-9.169, 1.717, 10.413], [-3.051, 1.819, 10.397], [-10.825, 4.389, 10.421], [-7.66, 4.381, 10.445], [-0.012, 1.721, 10.442], [-6.393, 2.108, 12.338], [-1.254, 4.769, 12.335], [-5.229, 4.772, 12.428], [-2.409, 2.104, 12.424], [-10.529, 2.17, 12.566], [-9.408, 4.835, 12.576], [-0.273, 1.406, 12.952], [-11.39, 4.065, 12.949], [-7.371, 4.069, 12.961], [-8.552, 1.4, 12.964], [-4.375, 1.335, 13.084], [-3.262, 3.995, 13.089], [-6.403, 0.612, 13.329], [-5.362, 3.252, 13.381], [-1.229, 3.275, 13.324], [-10.543, 0.638, 13.411], [-2.274, 0.585, 13.382], [-9.406, 3.303, 13.416], [-6.428, 3.591, 14.925], [-5.302, 0.92, 14.926], [-9.405, 0.947, 14.943], [-1.204, 0.926, 14.923], [-10.539, 3.611, 14.946], [-2.334, 3.584, 14.927], [-7.298, 0.196, 15.404], [-4.464, 2.86, 15.456], [-0.337, 2.858, 15.399], [-8.553, 2.871, 15.438], [-11.392, 0.208, 15.44], [-3.168, 0.196, 15.452], [-6.424, 2.097, 15.913], [-10.531, 2.111, 15.913], [-2.32, 2.106, 15.904], [-5.312, 4.772, 15.904], [-9.413, 4.776, 15.91], [-1.209, 4.76, 15.912], [-6.432, 5.066, 17.389], [-10.532, 5.069, 17.402], [-2.32, 5.057, 17.402], [-5.31, 2.394, 17.402], [-9.408, 2.403, 17.401], [-1.2, 2.402, 17.389], [-7.292, 1.654, 17.893], [-11.388, 1.661, 17.899], [-3.182, 1.651, 17.886], [-4.45, 4.32, 17.886], [-8.547, 4.324, 17.886], [-0.34, 4.315, 17.893], [-6.426, 3.575, 18.383], [-10.525, 3.577, 18.386], [-2.323, 3.571, 18.385], [-5.308, 0.908, 18.385], [-9.408, 0.912, 18.386], [-1.203, 0.91, 18.382], [-6.427, 1.211, 19.872], [-10.525, 1.214, 19.87], [-2.32, 1.209, 19.869], [-5.305, 3.876, 19.869], [-9.407, 3.875, 19.871], [-1.204, 3.876, 19.87], [-7.287, 3.133, 20.361], [-11.383, 3.134, 20.36], [-3.181, 3.124, 20.359], [-4.442, 0.469, 20.355], [-8.548, 0.459, 20.358], [-0.343, 0.467, 20.358], [-6.419, 5.052, 20.856], [-10.533, 5.056, 20.851], [-2.322, 5.049, 20.865], [-5.306, 2.388, 20.854], [-9.406, 2.386, 20.865], [-1.196, 2.391, 20.852]]}}], "notes_on_the_results": {"notes": ["the search could add or remove atoms at the chemical potentials given, as if from a reservoir, and the interface energy includes what that gained; had the two crystals been their only source, with pure elements left over, the same cells would give 2.25 J/m², or less if those elements reacted in turn"]}, "run_times": ["structure search with the learned potential PET-MAD, 3 runs (166 to 275 atoms): 1,181 to 1,799 s each on 16 vCPUs (AMD EPYC).", "r²SCAN relaxation in our DFT code (254 atoms): 876 s on 16 vCPUs (Intel Xeon).", "r²SCAN single point in our DFT code (254 atoms): 2,177 s on 16 vCPUs (Intel Xeon)."]}